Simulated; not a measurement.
{"subject": "Segregation of Cl in place of Ni to the Σ5 (310)[001] symmetric tilt boundary of NiSi2 (fluorite)", "series": ["Guests in place of Ni at the Σ5 (310)[001] symmetric tilt boundary of NiSi2 (fluorite), in which the guest changes", "Cl in place of Ni at the grain boundaries of NiSi2 (fluorite), in which the boundary changes"], "method": "Plane-wave PAW r²SCAN, at a cutoff of 480 eV, with no spin–orbit coupling, zero-point energy or entropy. The periodic cell has 168 sites and one guest for every 0.92 nm² of the boundary, 10.1 Å from its images. Its size is fixed, and its second boundary, whose atoms are held, is 12.3 Å away. The learned potential PET-MAD proposed forms at the boundary from 59 starts. r²SCAN relaxed 6 of those forms, mostly the likeliest to be lowest. The perfect crystal, in a cell of 96 sites, was searched likewise. Throughout, the perfect crystal included, the guest replaces one Ni atom. It may prefer another sort of site, which isn't compared here. A guest beside a vacancy wasn't tried, and a large one may lie lower there. Relaxations ran to 0.015 eV/Å, looser than the program's default, on 4 k-points with a Gaussian smearing of 0.25 eV. Each energy is a single point on 28 k-points, at a smearing of 0.15 eV, with a search for lower electronic states, extrapolated to no smearing. In those the program solves a few k-points and interpolates to the rest, which isn't its default, and the search's trials take a coarser mesh. The other cells' meshes are about as dense. The other methods are such single points on r²SCAN's lowest structures, scaled to their own volume of NiSi2: PBEsol (390 eV, lengths × 1.0007) and RPBE (390 eV, lengths × 1.0174). Neighbours are an element's atoms up to 1.25 times as far as its nearest. A segregation energy is a form's energy less that of the guest's lowest form in the perfect crystal, so a negative one means that the boundary binds it. Whether the guest would dissolve or precipitate isn't tested.", "known_errors": "In our tests on 6 cases in conducting compounds, twice the area moved the lowest segregation energy by 0.03 eV on average (3% of the mean size, and at most 0.05 eV), and the change in the work of separation by 0.02 eV on average (2% of the mean size, and at most 0.03 eV). Harder searches on other potentials found a form over 0.05 eV lower, in the bulk or at the boundary, in 1 of 20 random cases, and on the faces in 1 of 20. The wider cells were of NiAl, RuAl and TiN, the searches were in those, ZrN and TaN, and neither had a silicide or an antisite. ", "lab_check": "Too few measurements could be compared to pass or fail our segregation energies in conducting compounds. Against the only one, a loosely measured free energy in NiAl, r²SCAN bound the guest too strongly, by 438% of the measured size.", "clean_boundary": {"method": "r²SCAN", "crystal": "fluorite", "sigma": 5, "disorientation_deg": 36.87, "energy_J_m2": 0.841, "excess_volume_A": 0.36, "roomiest_hole_radius_A": 2.58, "roomiest_hole_radius_in_the_bulk_A": 2.33, "repeat_in_coincidence_cells": 1, "found_by": "A search of 4,698 trials on interatomic potentials, ranked by the learned PET-MAD, varied the grains' slide, the boundary's number of atoms and its repeat, at the crystal's composition. r²SCAN relaxed the lowest candidates, and this is the lowest of those that ended soundly, or the simplest that ties with it."}, "in_the_perfect_crystal": [{"form": "in place of Ni", "r²SCAN": {"site_without_the_guest": {"neighbours": "8 Si at a mean 2.33 Å", "Voronoi_volume_A3": 11.0}, "guest_off_that_site_A": 1.21, "guest_to_neighbours_A": {"Si": [2.15, 2.15, 2.44, 2.44]}, "guest_Voronoi_volume_A3": 15.1, "largest_move_of_the_host_A": 0.54, "guest_Bader_charge_e": -1.11}}], "at_the_boundary": [{"form": "off its site, 1.1 Å from the plane, with one Ni site (the roomiest) left empty 1.7 Å away", "such_places_per_nm2": 2.18, "r²SCAN": {"site_without_the_guest": {"neighbours": "7 Si at a mean 2.38 Å and 1 Ni at a mean 2.72 Å", "Voronoi_volume_A3": 13.3}, "guest_off_that_site_A": 1.69, "guest_to_neighbours_A": {"Si": [2.27, 2.42, 2.79], "Ni": [3.13, 3.28, 3.42, 3.69, 3.87]}, "guest_Voronoi_volume_A3": 18.0, "largest_move_of_the_host_A": 0.35, "guest_Bader_charge_e": -0.8, "segregation_energy_eV": -3.21}}, {"form": "in place of Ni, on the plane", "such_places_per_nm2": 2.18, "r²SCAN": {"site_without_the_guest": {"neighbours": "5 Si at a mean 2.38 Å and 3 Ni at a mean 2.55 Å", "Voronoi_volume_A3": 13.3}, "guest_off_that_site_A": 1.2, "guest_to_neighbours_A": {"Si": [2.14], "Ni": [2.26]}, "guest_Voronoi_volume_A3": 17.1, "largest_move_of_the_host_A": 0.79, "guest_Bader_charge_e": -0.82, "segregation_energy_eV": -2.99}}, {"form": "off its site, 0.6 Å from the plane, with one Ni site left empty 2.1 Å away", "such_places_per_nm2": 2.18, "r²SCAN": {"site_without_the_guest": {"neighbours": "7 Si at a mean 2.35 Å and 1 Ni at a mean 2.51 Å", "Voronoi_volume_A3": 11.9}, "guest_off_that_site_A": 2.12, "guest_to_neighbours_A": {"Si": [2.2, 2.44]}, "guest_Voronoi_volume_A3": 17.5, "largest_move_of_the_host_A": 0.56, "guest_Bader_charge_e": -0.82, "segregation_energy_eV": -2.64}}, {"form": "off its site, 1.2 Å from the plane, with one Ni site left empty 2.1 Å away", "such_places_per_nm2": 2.18, "r²SCAN": {"site_without_the_guest": {"neighbours": "7 Si at a mean 2.31 Å", "Voronoi_volume_A3": 11.7}, "guest_off_that_site_A": 2.08, "guest_to_neighbours_A": {"Si": [2.34, 2.47, 2.51, 2.84, 2.87], "Ni": [2.9, 3.13, 3.3, 3.51, 3.61]}, "guest_Voronoi_volume_A3": 17.1, "largest_move_of_the_host_A": 0.39, "guest_Bader_charge_e": -0.78, "segregation_energy_eV": -2.38}}, {"form": "off its site, 1.3 Å from the plane, with one Ni site (the tightest) left empty 1.5 Å away", "such_places_per_nm2": 2.18, "r²SCAN": {"site_without_the_guest": {"neighbours": "7 Si at a mean 2.30 Å and 1 Ni at a mean 2.43 Å", "Voronoi_volume_A3": 10.7}, "guest_off_that_site_A": 1.52, "guest_to_neighbours_A": {"Si": [2.19, 2.28, 2.46, 2.7], "Ni": [2.88, 3.03, 3.31, 3.35, 3.36, 3.55]}, "guest_Voronoi_volume_A3": 16.4, "largest_move_of_the_host_A": 0.98, "guest_Bader_charge_e": -0.94, "segregation_energy_eV": -1.08}}], "lowest_form": {"segregation_energy_eV": {"r²SCAN": -3.21, "PBEsol": -2.98, "RPBE": -2.79}, "agreement": "The methods agree on the sign. In r²SCAN, PBEsol and RPBE the boundary binds the guest. They span 0.42 eV, or 13% of the largest."}, "cohesion": {"method": "The cell is parted at the weakest cut that was found for the clean boundary (others may be as weak) by 13 Å of vacuum, with a dipole correction, and relaxed. The change in the work of separation is the guest's energy on the faces less that in its lowest form at the boundary (Rice and Wang's measure), so a positive one strengthens it and a negative one embrittles it. This is ideal brittle parting, with no plasticity, and it matters only as far as the guest gathers there. r²SCAN relaxed 5 of the potential's forms on the faces.", "lab_check": "Too few measurements could be compared to pass or fail our changes to cohesion in conducting compounds. r²SCAN had the right sign for 0 of 2 guests that mechanical tests find to strengthen NiAl's boundaries, or for 2 of 2 with the guest left where the cut finds it. No other compound was checked.", "doubts": ["Some of these results are doubtful; see the notes after them."], "with_the_guest_in_its_lowest_form_on_or_just_under_either_face": {"form": "1.4 Å beyond the outermost plane of a face that ends in Ni, with one Ni site left empty 2.1 Å away", "r²SCAN": {"site_without_the_guest": {"neighbours": "4 Si at a mean 2.23 Å"}, "guest_off_that_site_A": 2.07, "guest_to_neighbours_A": {"Si": [2.11]}, "largest_move_of_the_host_A": 0.3, "guest_Bader_charge_e": -0.78, "change_in_work_function_eV": 0.41, "segregation_energy_eV": -7.03}, "change_in_work_of_separation_eV_per_guest": {"r²SCAN": -3.82, "PBEsol": -3.3, "RPBE": -3.43}}, "with_the_guest_left_where_that_cut_finds_it": {"form": "in the outermost plane of a face that ends in Si, with one Ni site left empty 5.5 Å away", "r²SCAN": {"site_without_the_guest": {"neighbours": "8 Si at a mean 2.36 Å", "Voronoi_volume_A3": 12.1}, "guest_off_that_site_A": 5.52, "guest_to_neighbours_A": {"Si": [2.28], "Ni": [2.41]}, "largest_move_of_the_host_A": 1.44, "guest_Bader_charge_e": -0.68, "change_in_work_function_eV": 0.3, "segregation_energy_eV": -5.18}}, "notes_on_the_results": {"doubts": ["A form on the faces that relaxed about 0.3 eV lower isn't counted, since in it the guest and another defect lie apart.", "A form that counts on the faces moves three or more of the host's atoms by over 0.6 Å in this narrow cell, so its energy may depend on the coverage. ", "So its faces are metastable, and the value of a guest that disturbs them is unsure by up to about 0.9 eV."]}}, "structure": {"about": "The lowest form at the boundary, relaxed in r²SCAN, in Å, from the guest outwards. The boundary is normal to z.", "cell": [[5.386, 8.516, 0.0], [-5.386, 8.516, 0.0], [0.0, 0.0, 24.56]], "atoms": "Cl 0.00 0.00 0.00; Si 1.38 -0.39 1.76; Si -1.60 -0.45 1.75; Si -1.25 -1.18 -2.20; Si 1.31 -1.37 -2.11; Si 2.59 0.53 -1.24; Si -2.83 0.48 -1.24; Ni 2.69 1.37 0.83; Si -1.36 2.92 0.02; Si 1.21 3.04 -0.04; Ni -2.87 1.34 0.83; Si -1.24 -2.88 0.98; Si 1.16 -3.01 0.85; Ni -0.12 0.28 3.41; Si 1.26 2.02 2.55; Si -1.35 1.45 -2.96; Si 1.27 1.54 -2.96; Si -1.50 2.00 2.59; Ni -0.17 3.11 -1.99; Ni 0.04 -0.22 -3.86; Ni 1.50 -3.54 -1.31; Ni -0.13 3.68 1.88; Si -1.69 -3.57 -1.24; Ni 2.61 -2.19 2.52; Si 4.00 -0.47 1.49; Ni -2.87 -2.23 2.54; Si -4.24 -0.48 1.51; Si 1.24 -1.40 4.24; Si -1.48 -1.40 4.24; Si 4.14 -1.04 -2.14; Si -4.15 -1.29 -2.07; Ni -2.65 -2.75 -3.14; Ni 2.86 -2.72 -3.15; Ni -0.12 -4.74 1.88; Si 3.95 2.06 2.60; Si 4.06 1.49 -2.96; Si -1.31 -1.89 -4.73; Si 1.42 -1.88 -4.71; Si -4.12 1.56 -2.96; Ni 1.33 4.99 -1.32; Si 1.27 -3.89 3.43; Si -1.40 5.01 -1.36; Si 1.20 1.20 5.11; Si -1.51 -3.91 3.46; Si -1.46 1.20 5.10; Si 1.18 -5.42 -0.02; Si 1.19 5.38 0.90; Si 1.31 4.05 -3.63; Si -1.41 5.35 1.00; Si -1.30 4.02 -3.83; Si -1.33 0.66 -5.50; Ni -0.15 -5.34 -2.01; Si 1.39 0.64 -5.51; Si -1.25 -5.62 0.03; Ni 2.55 2.88 4.30; Ni 2.69 2.34 -4.64; Ni -2.70 2.35 -4.64; Si 1.35 -4.42 -3.62; Si 1.23 4.60 3.46; Ni -2.83 2.89 4.29; Si 3.93 -1.36 4.22; Si -1.48 4.59 3.49; Ni -0.11 -3.07 5.14; Si -1.31 -4.47 -3.81; Si -4.19 -1.36 4.22; Ni 2.57 -0.51 5.89; Si -4.00 -1.87 -4.73; Si 3.92 1.19 5.09; Ni -2.82 -0.51 5.89; Ni 0.07 -3.59 -5.50; Si 4.12 -1.88 -4.77; Si -4.19 1.19 5.09; Si -4.00 0.65 -5.51; Ni -0.18 6.85 -0.17; Si 4.05 0.66 -5.51; Ni -2.65 -1.02 -6.42; Ni 2.73 -1.01 -6.43; Si 1.21 -6.47 2.56; Ni -0.16 2.08 6.81; Si 1.22 3.76 5.99; Si -1.32 3.23 -6.31; Si -1.48 3.75 5.98; Si 1.39 3.23 -6.31; Si 1.24 -2.19 6.80; Si -1.47 -2.18 6.79; Ni 0.02 1.53 -7.15; Ni 0.07 4.90 -5.52; Ni -0.12 5.46 5.15; Si 1.20 0.35 7.57; Si 1.22 -4.77 5.98; Si -1.49 0.34 7.60; Si -1.48 -4.76 5.97; Si -1.28 -2.71 -7.21; Si 1.37 -2.71 -7.22; Si 3.91 -2.18 6.80; Si -1.31 -0.15 -8.10; Si 1.38 -0.15 -8.10; Si -1.31 -5.28 -6.30; Si 1.38 -5.28 -6.30; Ni -0.13 -1.31 8.43; Si 3.90 0.34 7.60; Si -4.19 0.35 7.57; Ni -0.12 -8.20 3.39; Ni 2.60 -3.89 7.65; Ni -2.78 -3.89 7.65; Si -4.01 -0.15 -8.09; Si 1.23 2.93 8.48; Si 4.08 -0.15 -8.10; Ni 0.03 -1.82 -8.92; Ni 0.04 8.31 -3.88; Si 1.41 2.41 -8.79; Si -1.34 2.39 -8.83; Si -1.44 2.89 8.68; Si -1.28 5.80 -7.22; Ni -2.65 4.10 -7.99; Si 1.38 5.80 -7.22; Si 1.24 6.33 6.80; Ni -0.16 -6.45 6.80; Ni 2.76 4.10 -7.99; Ni 2.50 1.15 9.19; Ni -2.89 1.15 9.19; Si 1.26 -2.99 9.33; Si -1.35 -3.09 9.32; Ni 0.02 -6.98 -7.15; Ni -2.66 0.69 -9.76; Ni 2.73 0.70 -9.76; Si 1.23 -5.59 8.47; Si 1.17 -0.49 10.19; Si -1.34 -0.23 10.27; Si 1.40 -3.52 -9.70; Si -1.32 -3.52 -9.72; Si -1.43 -5.62 8.68; Si 1.40 -6.11 -8.79; Si -1.33 -6.13 -8.83; Si -1.35 5.43 9.32; Ni 0.04 3.29 -10.39; Si -1.27 -1.02 -10.77; Si 1.35 -1.03 -10.78; Si 1.26 5.53 9.33; Ni 0.08 3.86 10.28; Si 1.40 4.99 -9.69; Si -1.33 4.99 -9.72; Si -4.22 -0.49 10.19; Si 4.05 -0.23 10.27; Ni -0.13 7.20 8.44; Ni 0.04 6.70 -8.91; Si 1.40 2.01 10.96; Ni -1.50 2.03 10.98; Ni 0.08 -4.66 10.28; Si 1.35 1.64 -11.27; Si -2.61 -2.07 11.06; Si -4.03 -1.03 -10.78; Si -1.31 1.63 -11.38; Si 4.12 -1.02 -10.77; Si 2.78 -2.07 11.06; Ni 0.04 -5.22 -10.39; Ni 3.89 2.03 10.98; Si -3.99 2.01 10.96; Si -4.04 1.64 -11.27; Ni -2.67 -2.85 -11.46; Ni 2.72 -2.85 -11.46; Ni 0.09 0.16 12.14; Si 4.08 1.63 -11.38; Si -1.25 3.98 12.25; Si 1.21 4.12 -12.24; Si 1.21 -4.39 -12.24; Si -1.25 -4.53 12.25; Ni 0.09 -8.36 12.14"}, "run_times": ["relaxations with the learned potential PET-MAD, which propose the guest's sites, 3 runs (96 to 168 atoms): 83 to 722 s each on 16 vCPUs (Intel Xeon).", "r²SCAN relaxation, 15 runs (96 to 168 atoms): 52 to 738 s each on 8 vCPUs (AMD EPYC, Intel Xeon).", "r²SCAN single point, with a search for lower electronic states, in the DFT code, 2 runs (96 atoms): 416 to 860 s each on 8 vCPUs (AMD EPYC, Intel Xeon).", "PBEsol stresses of the perfect crystal, for its lattice, in the DFT code (3 atoms): 6 s on 16 vCPUs (AMD EPYC).", "PBEsol single point, with a search for lower electronic states, in the DFT code, 2 runs (96 atoms): 196 to 225 s each on 8 vCPUs (Intel Xeon).", "RPBE stresses of the perfect crystal, for its lattice, in the DFT code (3 atoms): 6 s on 16 vCPUs (AMD EPYC).", "RPBE single point, with a search for lower electronic states, in the DFT code, 2 runs (96 atoms): 199 to 258 s each on 8 vCPUs (AMD EPYC, Intel Xeon).", "r²SCAN single point, with a search for lower electronic states, in the DFT code (168 atoms): 38 s on one H100.", "r²SCAN single point, with a search for lower electronic states, in the DFT code, 5 runs (168 atoms): 732 to 817 s each on 16 vCPUs (AMD EPYC).", "PBEsol single point, with a search for lower electronic states, in the DFT code (168 atoms): 301 s on 16 vCPUs (AMD EPYC).", "PBEsol single point, with a search for lower electronic states, in the DFT code, 4 runs (168 atoms): 28 to 31 s each on one H200.", "RPBE single point, with a search for lower electronic states, in the DFT code (168 atoms): 343 s on 16 vCPUs (Intel Xeon).", "RPBE single point, with a search for lower electronic states, in the DFT code, 3 runs (168 atoms): 25 to 44 s each on one H200.", "r²SCAN relaxation, 4 runs (168 atoms): 16 to 29 s each on one H200.", "r²SCAN relaxation, 5 runs (168 atoms): 160 to 982 s each on 16 vCPUs (AMD EPYC, Intel Xeon).", "r²SCAN single point, with a search for lower electronic states, in the DFT code, 3 runs (168 atoms): 51 to 55 s each on one H200.", "RPBE single point, with a search for lower electronic states, in the DFT code (168 atoms): 27 s on one H100."]}